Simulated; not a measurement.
{"formula": "CoSc6Br10", "space_group": "P-1", "property": "band gap", "method": {"name": "HSE06, without phonons or spin–orbit coupling", "program": "dft", "known_error": "We have no test on such magnets, and in our tests on 44 magnetic insulators of 3d metals HSE06 missed the measured gap by 0.7 eV on average."}, "notes": ["Whether the gap is direct is judged in the zone of the magnetic cell, which is twice as large as the crystal's primitive cell and folds its bands.", "If this gap lies between the filled and the empty d levels of Co, HSE06 may overstate it, since in pyrite it sets such levels over 1 eV farther apart than GW does (Zhang and Jiang, 2021, Front. Chem. 9, 747972).", "HSE06 can hold up moments and open a false gap in a compound that is really a metal, as many with one d electron or a mixed valence are.", "The remaining notes are on the crystal's structure and ground state.", "r²SCAN+rVV10 can choose the wrong magnetic order, or give one to a crystal that really has none."], "caution": "The crystal's structure or ground state is in some doubt; see the notes after the results.", "values": {"band_gap_eV": 0.97, "gap_type": "indirect", "least_direct_gap_eV": 1.01, "sizes_of_the_largest_moments_within_atomic_spheres_μB": {"Co": 0.94, "Sc": 0.16}}, "structure": {"cell": {"a": 6.779, "b": 8.446, "c": 8.586, "alpha": 107.75, "beta": 97.11, "gamma": 104.74}, "sites": [["Co", "1a", 0, 0, 0], ["Sc", "2i", 0.0293, 0.719, 0.9169], ["Sc", "2i", 0.1169, 0.0423, 0.7519], ["Sc", "2i", 0.3601, 0.1317, 0.173], ["Br", "2i", 0.0881, 0.3706, 0.8214], ["Br", "2i", 0.2081, 0.7361, 0.6492], ["Br", "2i", 0.2631, 0.0895, 0.4623], ["Br", "2i", 0.3523, 0.4541, 0.2738], ["Br", "2i", 0.4523, 0.8153, 0.0908]], "relaxed_in": "r²SCAN+rVV10", "starting_structure": "a guess, made by putting other elements into another crystal's structure, and relaxing or resizing it with learned potentials"}, "ground_state": {"method": "r²SCAN+rVV10", "program": "dft", "energy_above_hull_meV_per_atom": 3, "band_gap_eV": 0.44, "magnetic_order": "antiferromagnetic", "kind_of_order_is_decided_in_this_method": false}, "notes_on_the_results": {"notes": ["The remaining notes are on the crystal's structure and ground state.", "The magnetic order is undecided, since the lowest states are too close to rank with confidence.", "The gap depends on the order: in r²SCAN+rVV10 and on the same k-points, another state, with a net moment of 1.0 μB per formula unit, has a gap that is 0.09 eV narrower."]}, "run_times": {"this_property": ["HSE06 single point with band energies, 2 runs (34 atoms, 8 k-points, bands at 6 k-points, spin-polarised): 2.1 to 2.5 min each on 32 vCPUs (Intel Xeon).", "PBEsol+U single point, 4 runs (34 atoms, 4 k-points, spin-polarised): 23 to 30 s each on 4 vCPUs (Intel Xeon), summing to 1.8 min.", "PBEsol+U search for the lowest filling of the orbitals (34 atoms, 4 k-points, spin-polarised, light settings): 96 s on 4 vCPUs (Intel Xeon).", "Together these used 2.7 vCPU-hours."]}}